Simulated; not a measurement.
{"film": "Rh", "face": "Rh(111)", "precursor": "Rh(acac)3", "co_reactants": ["O2"], "abbreviations": {"Hacac": "acetylacetone (enol), C5H8O2", "acac": "acetylacetonate, C5H7O2"}, "about": "A calculated cycle of thermal atomic layer deposition (ALD), in growth on one face of the film itself, so it says nothing of nucleation on another material. Its values are calculated, and use a measurement only where they say so. The precursor and the process may never have been tried, and volatility wasn't calculated. * marks an adsorbed species, (g) a gas and (s) a solid. Formulas show which atoms are joined, and no multiple bonds.", "caveat": "In rev-vdW-DF2's tests of this slab with Cl, CO and an adatom, a finer k-mesh than the energies' moved an energy of adsorption by up to 0.01 eV (0.6%), a wider cell (where the site was the same) by 0.04 eV (2.1%), and more held layers by 0.06 eV (3.0%), where the percentages are of those energies' mean size. The clean slab has no moment in rev-vdW-DF2, but r²SCAN+rVV10 has a magnetic state that is 3 meV an atom lower, which isn't used.", "series": ["Thermal ALD on Rh(111) with O2, in which the metal's precursor changes", "Thermal ALD on Rh(111) from Rh(acac)3, in which the co-reactant changes", "Thermal ALD from Rh(acac)3 and O2, in which the film or its face changes"], "conditions": "Rh(acac)3 at 10 Pa for 2 s, then O2 at 100 Pa for 10 s, each followed by 5 s in vacuum.", "method": {"slab": "The slab was cut from the crystal at rev-vdW-DF2's lattice (a = 3.811 Å), and is 6.6 Å thick, with its lowest 50% of atoms held.", "dft": "Plane-wave PAW DFT in our DFT code. Each adsorbed fragment and each step was calculated alone on a slab about 11 to 14 Å wide. Learned potentials proposed poses and paths, and rev-vdW-DF2 gave the structures and the adsorbates' harmonic vibrations. r²SCAN+rVV10, optB88-vdW and RPBE are single points on those. optB88-vdW is close kin to rev-vdW-DF2, so their agreement shows little. RPBE has no dispersion, and can leave a molecule unbound on those structures, which acts as a false barrier to its landing, so its kinetics means little for bulky precursors. r²SCAN+rVV10 would make this slab a magnet, so for states with a moment it ran without spin, and rev-vdW-DF2's change with spin was added. ", "network": "The steps were listed by rule: the loss of each ligand, the scissions of small fragments, chosen transfers of H and of ligands, and the ways to volatile products. A step outside that list may be faster. A metal complex or silane that any of our cycles doses is taken only in the pose in which it lands, even where a step makes it on the face. Some have a form that is lower by 0.2 to about 2 eV, so such a step can be far too slow. A larger ligand breaks down only by the one or two routes that a rough search with the learned potential PET-MAD found easiest, and takes H in one order. That choice matters: for one Ru precursor, adding other cycles' carbon fragments cut the growth 7 to 600 times, and the precursor's own deposition thousands of times.", "rates": "Harmonic transition-state theory, on the adsorbates' own modes less a saddle's lowest, with those under 50 cm⁻¹ raised to that, and ideal gases with their full entropy. There's no tunnelling, and equivalent paths count once. Diffusion and a molecule's landing in its adsorbed state are assumed to have no barrier. An atom joins or leaves a solid, with no barrier, as a bare adatom. On a flat face a lone one usually lies well above the solid, so the last ligand may leave more easily at a real step or island. A metal atom can also do so with one of the face's O, as at a kink, and in a further run with one halogen. Either can give etching, which may or may not be real. Where DFT's layers of a compound film's own elements, or of Al or Zn, gather into islands, atoms also pass straight between those and the solids, which can speed etching as well as growth, though a step's values are a lone adatom's. Other atoms first have to leave theirs.", "simulation": "Our own mean-field rate equations, with 15 sites a nm² and nothing fitted to measurements, ran from the clean face for up to 100 cycles. Residues can go on building up for thousands, so even a growth that isn't marked as still changing may later fall, or stop. By-products never return, one with a metal, Si or B but no C or H leaves no faster than its vapour pressure in that functional allows (where it isn't also a reactant, and the calculated solids and 100 Pa of O2 can make it up; RPBE's is often many powers of ten above the others', and can give false etching), and the face keeps its structure. In a cycle, residues stay on top and block the face, and a solid that their chemical potentials favour is only noted. The precursor was also run by itself, on the steps that all its cycles on this face share, and once more with its metal's carbides, nitrides, oxides and phosphides free to grow and one atomic layer of the film within reach. Any carbon of its own can also become graphite, with no barrier, in a third such run, and in no other. In those three its own O, and its N except on a nitride, are crowded as its other fragments are. No other solid has a surface of its own, so the model can miss the growth of an oxide that ends a real window. The cycles ended sooner only where they repeated exactly, or were very slow to integrate. Any others are marked as still changing if their deposit varied by over 5% plus 0.005 atoms a nm² in the last 30, unless they swing. A swing's mean can depend on the time steps. Bare foreign adatoms that are under 1e-20 a site name no solid, unless the face also holds islands of them, or bare carbon chains.", "crowding": "A fragment's binding weakens as in DFT's layers of it, or of one with the same two or more atoms other than H, and steeply beyond the densest, which a small cell can make too sharp for a large ligand. Any other, and NH3, is raised by the layer's spreading pressure times its van der Waals footprint, and if it's volatile by at most its binding. Any attraction in DFT's layers is left out, unless single atoms gather into islands. A gas with a calculated vapour pressure counts as volatile above 1e-4 Pa, a sharp switch that can itself start or stop the growth. Only this cycle's own layers lend their curves, so another cycle on this face may crowd the same fragment differently. A molecule that may lie on top of the layer takes almost no room, so one that evaporates slowly can pile up past a layer. A metal complex's saddle is raised as its reactants are, and any other by the mean of its two sides. There are no hydrogen bonds between unlike species, so NH3 and H2O are hindered too much. In 5678 of our rev-vdW-DF2 calculations of a fragment or a saddle in a layer of another, made after this rule was chosen, the mean rise was 0.52 eV, and 0.80 eV by this rule, whose mean error was 0.50 eV (77% of the rises' mean size). 40% of those layers were of O, CO, Cl or F, and 75% on pure metals. A full layer can jam, since a step's products need their whole size in it, which can give a false lack of growth. Growth can be very sensitive to those sizes: making one residue 7% smaller cut one cycle's a hundredfold, and giving fragments that differ only in H their own sizes, in place of one, moved some onsets by over 200 K, in several functionals alike. The model also assumes that H crowds only H, that bare metal atoms crowd only each other, that a co-reactant's own O, N, halogen, Si, B, Al or Zn species crowd only each other (but for O beside a halide or oxide precursor), and that all the rest crowd each other. In DFT's layers those groups do crowd each other. The assumption stands in for a real layer's defects and for reactions on top of it, so the groups' amounts can add up to more than a real face holds. One further run has a single group. Where a layer was calculated in two cells, and its lone fragment binds more strongly in the wider one than in the narrower, that gain is left out, as is any smaller repulsion."}, "checks_against_measurements": ["This model missed our pass mark against published processes (70% of each outcome right, and temperatures within 50 K, better than guessing their median and 75% in order). So did an earlier version, whose cases guided its changes. It ran at its own doses, on flat faces, and is fitted to no case, but wasn't built blind to any. Growth counted, self-limited or not, at any temperature that the paper tried, unless one foreign solid stayed favoured. The figures are rev-vdW-DF2's. Its new cases are too few for a pass. Of 6 processes that grew the metal, it grew it in 3, but all of those are just old cases with one more dose. In 6 that grew an oxide or a nitride, it grew no metal, but nothing else either. For 7 precursors, its temperatures of decomposition were a mean 219 K from the published ones (42% of the absolute temperature; +162 K with its sign), or 120 K (23%; +40 K) if their carbon can become graphite, against 85 K for guessing their median. Many of the published ones are only upper bounds, and one is disputed. On the old cases, which are no test of the changes, it grew the metal in 19 of the 24 that did (RPBE in 4, and rev-vdW-DF2 in 2 if every adsorbate crowds every other), and wrongly in 3 of the 11 that didn't. It was off by 78 K (16%; +58 K) in 18 lowest reported temperatures of growth, against 47 K for guessing, and by 267 K (50%; +255 K) in 8 of decomposition, or 126 K (24%; +37 K) with graphite, against 86 K. Temperatures outside 50 to 650 °C count as those ends, and without graphite 9 of the 15 precursors didn't decompose below 650 °C. Most of the processes that grew the metal burn the ligands of Ru, Rh or Ir, and none confirms the model's growth from a chloride, or of a silicide or an aluminide.", "Against the tabulated enthalpies of 26 whole reactions of 12 precursors (halides, carbonyls and RuO₄), for each molecule of precursor, the mean absolute error was 1.57 eV (47% of the mean size) in rev-vdW-DF2, 1.59 (47%) in r²SCAN+rVV10, 1.94 (57%) in optB88-vdW and 1.76 (52%) in RPBE. Every one was too far uphill in every method, so the methods' spread doesn't show this error. VASP repeated three of them in all but RPBE, and was a further 0.05 to 0.36 eV uphill (2% to 13% of the error). In rev-vdW-DF2, 93 differences between them of over 0.3 eV (5.1 on average) were 15% off, and 95% had the right sign. So rev-vdW-DF2 missed our pass mark (0.5 eV and 15%). For 3 that burn two precursors' ligands, the mean absolute error was 5.53 eV (8.9% of the mean size) in rev-vdW-DF2, 4.46 (7.1%) in r²SCAN+rVV10, 5.67 (9.1%) in optB88-vdW and 4.88 (7.8%) in RPBE. So rev-vdW-DF2 missed our pass mark (the same).", "Against 15 barriers of small molecules on Ru, Rh, Ir and NiAl, derived from measurements (three are those of functionals that match molecular beams, one of them RPBE), the mean absolute error was 0.41 eV (46% of the mean size) in rev-vdW-DF2, 0.50 (55%) in r²SCAN+rVV10, 0.35 (39%) in optB88-vdW and 0.16 (18%) in RPBE. On average rev-vdW-DF2 put the 7 from the gas 0.56 eV (77%) too low, the 5 splittings on the surface 0.29 eV (31%) too low and the 3 recombinations 0.28 eV (22%) too high. In rev-vdW-DF2, 29 differences between them of over 0.2 eV (0.87 on average) were 58% off, and 86% had the right sign. So rev-vdW-DF2 missed our pass mark (0.2 eV and 25%, with differences under 50% off and 85% right in sign). RPBE met it. Trends between faces are barely tested. No measured case had a halogen, a precursor or a large ligand, or was on Mo or a silicide.", "Against 9 binding energies of H, O and small molecules on Ru, Rh and Ir, derived from measurements, the mean absolute error was 0.33 eV (29% of the mean size) in rev-vdW-DF2, 0.49 (43%) in r²SCAN+rVV10, 0.33 (29%) in optB88-vdW and 0.29 (25%) in RPBE. In rev-vdW-DF2, all of them were too strong. RPBE's error is mostly that of NH₃ and two alkanes, which it binds too weakly or not at all. In rev-vdW-DF2, 7 differences between them of over 0.2 eV (0.61 on average) were 25% off, and 100% had the right sign. So rev-vdW-DF2 missed our pass mark (0.2 eV and 25%, with differences under 50% off and 85% right in sign). Trends between faces are barely tested. No measured case had a halogen, a precursor or a large ligand, or was on Mo or a compound."], "this_network": {"fragments": 64, "steps": {"with a saddle": 121, "with an estimated top": 4, "left out for want of a value": 2}, "layers": 11, "left_out": ["Rh(acac)3* + O* → Rh(acac)2* + CH3C(O)2CHC(CH3)O*", "CH2* + O* → CH* + OH*"]}, "how_steps_are_given": "Each functional's list is the reaction energy and the barrier (electronic, in eV), and log10 of the rate constant per second at 200, 300 and 400 °C. All are for the bare face, and count from reactants that lie apart, so crowding changes them. A rate is the constant times each reactant's coverage, and a landing's is for one site at its dose's pressure. The bonds and the prefactor are rev-vdW-DF2's, and the prefactor goes with the electronic barrier at 300 °C. The lists of fastest steps rank only scissions, chosen transfers and desorption, and not additions or most other reverse steps, which may be faster.", "cycle": {"simulation": "rev-vdW-DF2's at 300 °C", "outcome": "self-limited growth", "its last cycle's balance for each Rh atom, to two figures, without traces but with side reactions, which an endless supply of gas can make huge": "Rh(acac)3(g) + 13 O2(g) → Rh(s) + 14 CO2(g) + 1.3 CO(g) + 6.5 H2(g) + 4 H2O(g)", "route": "One closed route along that cycle's net flows, for one unit of Rh. Others run beside it, so its net reaction needn't be the balance.", "net": {"reaction": "Rh(acac)3(g) + 12 O2(g) → Rh(s) + 15 CO2(g) + 21/2 H2(g)", "electronic energy, and free energy at 200, 300 and 400 °C with each gas at 1 bar, in eV": {"rev-vdW-DF2": [-45.18, -54.2, -55.7, -57.24], "r²SCAN+rVV10": [-43.39, -52.41, -53.91, -55.45], "optB88-vdW": [-45.29, -54.31, -55.82, -57.35], "RPBE": [-46.03, -55.05, -56.55, -58.09]}, "agreement": "The functionals agree on the sign at 300 °C, where they differ by up to 2.64 eV, or 5% of its mean size.", "by_other_methods": {"about": "Enthalpy at 298 K, partly from measurement. The gases and the solid's free atoms are in each method, in Gaussians, with rev-vdW-DF2's vibrations. The atoms condense by their elements' measured enthalpies of sublimation (CRC Handbook, 2000), and a compound forms from its elements in rev-vdW-DF2. It has no spin–orbit coupling, whose lowering of a heavy atom would put deposition further downhill. No rate or simulation uses it. Against the tabulated enthalpies of 12 reductions of gaseous halides and oxides by H₂, the mean absolute error was 0.46 eV (20% of the mean size) in ωB97M-V, 0.55 (23%) in ωB97M(2) and 0.35 (15%) in CCSD(T). So ωB97M-V missed our pass mark (0.5 eV and 15%). On the 26 reactions by which the slabs' methods were checked, the mean absolute error was 0.72 eV (21% of the mean size) in ωB97M-V, 0.85 (25%) in ωB97M(2) and 0.32 (9.4%) in CCSD(T). On the 3 that burn ligands, the mean absolute error was 1.68 eV (2.7% of the mean size) in ωB97M-V, 1.68 (2.7%) in ωB97M(2) and 0.32 (2.1%) in CCSD(T) (on the 1 that gave a value). No scored case had Rh or Ir.", "enthalpy_at_25_°C_eV": {"ωB97M-V": -48.54, "ωB97M(2)": -48.84}}}, "doses": [{"dose": "Rh(acac)3", "sum": "Rh(acac)3(g) + 6 O* → Rh(s) + 6 CO2(g) + 21/2 H2(g) + 9 C*", "steps": [{"step": "Rh(acac)3(g) → Rh(acac)3*", "rev-vdW-DF2": [-2.44, 0.0, 3.6, 3.6, 3.5], "r²SCAN+rVV10": [-3.27, 0.0, 3.6, 3.6, 3.5], "optB88-vdW": [-2.52, 0.0, 3.6, 3.6, 3.5], "RPBE": [1.55, 1.55, -21.9, -19.1, -17.1]}, {"step": "Rh(acac)3* → Rh(CH3C(O)CHC(CH2)O)(acac)2* + H*", "rev-vdW-DF2": [-1.2, 0.39, 10.1, 10.6, 10.9], "r²SCAN+rVV10": [-1.55, 0.33, 10.7, 11.1, 11.4], "optB88-vdW": [-1.04, 0.5, 8.9, 9.6, 10.1], "RPBE": [0.23, 0.5, 8.9, 9.6, 10.1], "bonds_at_the_saddle": "C–H 1.39 Å", "log10_prefactor": 14.0}, {"step": "Rh(CH3C(O)CHC(CH2)O)(acac)2* → Rh(acac)2* + CH3C(O)CHC(CH2)O*", "rev-vdW-DF2": [-0.39, 0.96, 4.5, 6.2, 7.5], "r²SCAN+rVV10": [-0.4, 1.09, 3.1, 5.1, 6.5], "optB88-vdW": [-0.33, 0.92, 5.0, 6.6, 7.8], "RPBE": [-0.82, 0.56, 8.7, 9.8, 10.5], "bonds_at_the_saddle": "Rh–O 2.72 Å", "log10_prefactor": 14.7}, {"step": "Rh(acac)2* → Rh(CH3C(O)CHC(CH2)O)(acac)* + H*", "rev-vdW-DF2": [-0.42, 0.42, 10.5, 11.1, 11.5], "r²SCAN+rVV10": [-0.53, 0.39, 10.7, 11.3, 11.7], "optB88-vdW": [-0.36, 0.47, 9.9, 10.6, 11.1], "RPBE": [-0.28, 0.41, 10.6, 11.2, 11.6], "bonds_at_the_saddle": "C–H 1.41 Å", "log10_prefactor": 14.8}, {"step": "Rh(CH3C(O)CHC(CH2)O)(acac)* → Rh(acac)* + CH3C(O)CHC(CH2)O*", "note": "Its top is the highest of several saddles.", "rev-vdW-DF2": [0.93, 1.29, 0.2, 2.7, 4.3], "r²SCAN+rVV10": [1.1, 1.36, -0.5, 2.1, 3.8], "optB88-vdW": [0.89, 1.26, 0.6, 2.9, 4.6], "RPBE": [0.27, 1.07, 2.7, 4.7, 6.0], "bonds_at_the_saddle": "Rh–O 2.47 Å", "log10_prefactor": 14.0}, {"step": "Rh(acac)* → Rh(CH3C(O)CHC(CH2)O)* + H*", "rev-vdW-DF2": [-0.53, 0.35, 9.9, 10.3, 10.6], "r²SCAN+rVV10": [-0.7, 0.29, 10.5, 10.8, 11.0], "optB88-vdW": [-0.42, 0.46, 8.8, 9.4, 9.8], "RPBE": [-0.15, 0.61, 7.1, 8.0, 8.7], "bonds_at_the_saddle": "C–H 1.40 Å", "log10_prefactor": 13.4}, {"step": "Rh(CH3C(O)CHC(CH2)O)* → Rh* + CH3C(O)CHC(CH2)O*", "rev-vdW-DF2": [0.39, 0.71, 5.3, 6.6, 7.6], "r²SCAN+rVV10": [0.37, 0.68, 5.6, 6.9, 7.8], "optB88-vdW": [0.41, 0.71, 5.3, 6.6, 7.6], "RPBE": [0.4, 0.77, 4.7, 6.2, 7.2], "bonds_at_the_saddle": "Rh–O 2.38 Å", "log10_prefactor": 12.9}, {"step": "CH3C(O)CHC(CH2)O* → CH2C(O)CHC(CH2)O* + H*", "times": "3", "rev-vdW-DF2": [-0.4, 0.26, 10.7, 10.9, 11.1], "r²SCAN+rVV10": [-0.52, 0.2, 11.3, 11.4, 11.6], "optB88-vdW": [-0.29, 0.39, 9.3, 9.8, 10.2], "RPBE": [-0.12, 0.52, 7.9, 8.7, 9.2], "bonds_at_the_saddle": "C–H 1.44 Å", "log10_prefactor": 13.2}, {"step": "CH2C(O)CHC(CH2)O* → CH2C(O)CHC(CH)O* + H*", "times": "3", "rev-vdW-DF2": [0.54, 1.13, 3.2, 5.1, 6.4], "r²SCAN+rVV10": [0.63, 1.24, 2.0, 4.1, 5.5], "optB88-vdW": [0.62, 1.2, 2.4, 4.4, 5.8], "RPBE": [0.38, 0.99, 4.7, 6.3, 7.4], "bonds_at_the_saddle": "C–H 1.58 Å", "log10_prefactor": 15.0}, {"step": "CH2C(O)CHC(CH)O* → CH2C(O)CHCO* + CH*", "times": "3", "rev-vdW-DF2": [-0.68, 0.52, 7.8, 8.7, 9.4], "r²SCAN+rVV10": [-0.86, 0.52, 7.8, 8.7, 9.4], "optB88-vdW": [-0.59, 0.6, 7.0, 8.1, 8.8], "RPBE": [-0.45, 0.65, 6.4, 7.6, 8.4], "bonds_at_the_saddle": "C–C 1.82 Å", "log10_prefactor": 13.3}, {"step": "CH2C(O)CHCO* → CH2C(CH)O* + CO*", "times": "3", "rev-vdW-DF2": [-0.26, 0.82, 5.4, 6.9, 7.9], "r²SCAN+rVV10": [-0.28, 0.91, 4.4, 6.1, 7.3], "optB88-vdW": [-0.23, 0.81, 5.5, 7.0, 8.0], "RPBE": [-0.44, 0.6, 7.7, 8.8, 9.6], "bonds_at_the_saddle": "C–C 1.83 Å", "log10_prefactor": 14.1}, {"step": "CH2C(CH)O* → CH2C(C)O* + H*", "times": "3", "rev-vdW-DF2": [-0.1, 0.45, 10.3, 10.9, 11.4], "r²SCAN+rVV10": [-0.17, 0.56, 9.1, 10.0, 10.6], "optB88-vdW": [-0.02, 0.47, 10.1, 10.8, 11.3], "RPBE": [-0.04, 0.23, 12.6, 12.9, 13.1], "bonds_at_the_saddle": "C–H 1.55 Å", "log10_prefactor": 14.9}, {"step": "CH2C(C)O* → CH2CO* + C*", "times": "3", "rev-vdW-DF2": [-0.29, 0.55, 8.4, 9.3, 10.0], "r²SCAN+rVV10": [-0.39, 0.65, 7.3, 8.5, 9.3], "optB88-vdW": [-0.27, 0.54, 8.5, 9.4, 10.1], "RPBE": [-0.27, 0.39, 10.1, 10.8, 11.2], "bonds_at_the_saddle": "C–C 1.99 Å", "log10_prefactor": 14.2}, {"step": "CH2CO* → CHCO* + H*", "times": "3", "rev-vdW-DF2": [-0.17, 0.5, 9.6, 10.3, 10.8], "r²SCAN+rVV10": [-0.14, 0.56, 8.9, 9.7, 10.3], "optB88-vdW": [-0.12, 0.55, 9.0, 9.8, 10.4], "RPBE": [-0.26, 0.4, 10.6, 11.2, 11.6], "bonds_at_the_saddle": "C–H 1.54 Å", "log10_prefactor": 14.7}, {"step": "CHCO* → CO* + CH*", "times": "3", "rev-vdW-DF2": [-1.19, 0.24, 11.0, 11.4, 11.7], "r²SCAN+rVV10": [-1.33, 0.2, 11.4, 11.8, 12.0], "optB88-vdW": [-1.13, 0.32, 10.1, 10.7, 11.0], "RPBE": [-1.11, 0.31, 10.2, 10.8, 11.1], "bonds_at_the_saddle": "C–C 1.59 Å", "log10_prefactor": 13.5}, {"step": "CO* + O* → CO2*", "times": "6", "rev-vdW-DF2": [0.95, 1.43, -2.1, 0.6, 2.5], "r²SCAN+rVV10": [1.12, 1.54, -3.2, -0.3, 1.7], "optB88-vdW": [0.86, 1.39, -1.6, 1.0, 2.9], "RPBE": [0.38, 1.36, -1.2, 1.3, 3.1], "bonds_at_the_saddle": "O–C 1.78 Å", "log10_prefactor": 13.2}, {"step": "CO2* → CO2(g)", "times": "6", "rev-vdW-DF2": [0.17, 0.17, 12.3, 12.4, 12.5], "r²SCAN+rVV10": [0.27, 0.27, 11.3, 11.6, 11.8], "optB88-vdW": [0.23, 0.23, 11.7, 11.9, 12.1], "RPBE": [-0.11, 0.0, 13.0, 13.1, 13.1], "log10_prefactor": 14.0}, {"step": "CH* → C* + H*", "times": "6", "rev-vdW-DF2": [0.28, 1.03, 3.5, 5.2, 6.4], "r²SCAN+rVV10": [0.17, 0.98, 3.9, 5.6, 6.8], "optB88-vdW": [0.35, 1.09, 2.8, 4.6, 5.9], "RPBE": [0.37, 1.1, 2.7, 4.5, 5.9], "bonds_at_the_saddle": "C–H 1.61 Å", "log10_prefactor": 14.2}, {"step": "2 H* → H2*, with no saddle by assumption", "times": "21/2", "note": "Many starts of H2* fell apart as they relaxed on the learned potential PET-MAD, so the simulation lets it split and rejoin with no saddle, beside any path that has one. DFT didn't test that.", "reaction_energy_eV": {"rev-vdW-DF2": 0.57, "r²SCAN+rVV10": 0.62, "optB88-vdW": 0.53, "RPBE": 0.53}}, {"step": "H2* → H2(g)", "times": "21/2", "rev-vdW-DF2": [0.47, 0.47, 9.4, 10.2, 10.7], "r²SCAN+rVV10": [0.65, 0.65, 7.4, 8.6, 9.3], "optB88-vdW": [0.39, 0.39, 10.3, 10.9, 11.3], "RPBE": [0.22, 0.22, 12.0, 12.3, 12.6], "log10_prefactor": 14.3}, {"step": "Rh* → Rh(s)", "reaction_energy_eV": {"rev-vdW-DF2": -1.55, "r²SCAN+rVV10": -1.62, "optB88-vdW": -1.47, "RPBE": -1.36}}]}, {"dose": "O2", "sum": "12 O2(g) + 9 C* → 9 CO2(g) + 6 O*", "steps": [{"step": "O2(g) → O2*", "times": "12", "rev-vdW-DF2": [-1.7, 0.0, 5.2, 5.1, 5.1], "r²SCAN+rVV10": [-1.71, 0.0, 5.2, 5.1, 5.1], "optB88-vdW": [-1.73, 0.0, 5.2, 5.1, 5.1], "RPBE": [-0.92, 0.0, 5.2, 5.1, 5.1]}, {"step": "O2* → 2 O*", "times": "12", "rev-vdW-DF2": [-2.72, 0.09, 12.3, 12.4, 12.5], "r²SCAN+rVV10": [-2.93, 0.15, 11.6, 11.9, 12.0], "optB88-vdW": [-2.72, 0.08, 12.4, 12.5, 12.6], "RPBE": [-2.58, 0.11, 12.0, 12.2, 12.3], "bonds_at_the_saddle": "O–O 1.65 Å", "log10_prefactor": 13.2}, {"step": "C* + O* → CO*", "times": "9", "rev-vdW-DF2": [-0.96, 1.84, -6.1, -2.7, -0.3], "r²SCAN+rVV10": [-0.79, 2.03, -8.2, -4.4, -1.8], "optB88-vdW": [-1.0, 1.84, -6.1, -2.7, -0.3], "RPBE": [-1.24, 1.8, -5.7, -2.4, 0.0], "bonds_at_the_saddle": "C–O 1.86 Å", "log10_prefactor": 13.5}, {"step": "CO* + O* → CO2*", "times": "9", "values": "as above"}, {"step": "CO2* → CO2(g)", "times": "9", "values": "as above"}]}]}, "competing_reactions": {"fastest_steps_of_each_reactant_and_ligand": {"Rh(acac)3*": [{"step": "Rh(acac)3* → Rh(CH3C(O)CHC(CH2)O)(acac)2* + H*", "values": "as above"}, {"step": "Rh(acac)3* → Rh(acac)2* + acac*", "note": "Its top isn't a converged saddle, but is held where a learned potential's was.", "rev-vdW-DF2": [-1.3, 0.82, 5.0, 6.5, 7.5], "r²SCAN+rVV10": [-1.54, 0.94, 3.7, 5.4, 6.6], "optB88-vdW": [-1.12, 0.77, 5.5, 6.9, 7.9], "RPBE": [-0.33, 0.83, 4.8, 6.4, 7.4], "log10_prefactor": 13.7}, {"step": "Rh(acac)3* + O* → Rh(CH3C(O)CHC(CH2)O)(acac)2* + OH*", "rev-vdW-DF2": [-0.91, 1.03, 3.2, 4.9, 6.2], "r²SCAN+rVV10": [-1.26, 1.04, 3.1, 4.8, 6.1], "optB88-vdW": [-0.79, 1.04, 3.2, 4.9, 6.1], "RPBE": [0.53, 0.99, 3.7, 5.3, 6.5], "bonds_at_the_saddle": "C–H 1.39 Å, H–O 1.19 Å", "log10_prefactor": 14.0}, {"step": "Rh(acac)3* → Rh(acac)3(g)", "rev-vdW-DF2": [2.44, 2.44, -4.0, 0.6, 3.9], "r²SCAN+rVV10": [3.27, 3.27, -12.9, -6.7, -2.4], "optB88-vdW": [2.52, 2.52, -4.8, 0.0, 3.3], "RPBE": [-1.55, 0.0, 13.0, 13.1, 13.1], "log10_prefactor": 22.1}], "O2*": [{"step": "O2* → 2 O*", "values": "as above"}, {"step": "O2* → O2(g)", "rev-vdW-DF2": [1.7, 1.7, -1.0, 2.1, 4.2], "r²SCAN+rVV10": [1.71, 1.71, -1.1, 2.0, 4.1], "optB88-vdW": [1.73, 1.73, -1.3, 1.8, 3.9], "RPBE": [0.92, 0.92, 7.3, 8.9, 10.0], "log10_prefactor": 17.0}], "acac*": [{"step": "acac* → CH3C(O)CHC(CH2)O* + H*", "rev-vdW-DF2": [-0.29, 0.39, 10.5, 11.1, 11.4], "r²SCAN+rVV10": [-0.41, 0.32, 11.2, 11.6, 11.9], "optB88-vdW": [-0.25, 0.46, 9.8, 10.4, 10.9], "RPBE": [-0.26, 0.43, 10.1, 10.7, 11.2], "bonds_at_the_saddle": "C–H 1.42 Å", "log10_prefactor": 14.5}, {"step": "acac* + O* → CH3C(O)CHC(CH2)O* + OH*", "rev-vdW-DF2": [0.0, 1.11, 3.2, 5.0, 6.3], "r²SCAN+rVV10": [-0.12, 1.1, 3.3, 5.1, 6.4], "optB88-vdW": [0.01, 1.17, 2.5, 4.4, 5.8], "RPBE": [0.04, 1.17, 2.6, 4.5, 5.9], "bonds_at_the_saddle": "C–H 1.43 Å, H–O 1.35 Å", "log10_prefactor": 14.8}]}, "the_precursor_alone": {"about": "One dose and purge of the precursor on the clean face at 400 °C, in rev-vdW-DF2's simulation.", "gases_given_off_less_taken_up_per_nm2": {"H2(g)": 6.1, "CO(g)": 3.5, "Rh(acac)3(g)": -0.58}, "left_on_each_nm2": {"C*": 4.0, "C2*": 0.59}, "one_of_its_routes": "Rh(acac)3(g) → Rh(s) + 6 CO(g) + 21/2 H2(g) + 9 C*", "steps": [{"step": "Rh(acac)3(g) → Rh(acac)3*", "values": "as above"}, {"step": "Rh(acac)3* → Rh(CH3C(O)CHC(CH2)O)(acac)2* + H*", "values": "as above"}, {"step": "Rh(CH3C(O)CHC(CH2)O)(acac)2* → Rh(acac)2* + CH3C(O)CHC(CH2)O*", "values": "as above"}, {"step": "Rh(acac)2* → Rh(CH3C(O)CHC(CH2)O)(acac)* + H*", "values": "as above"}, {"step": "Rh(CH3C(O)CHC(CH2)O)(acac)* → Rh(acac)* + CH3C(O)CHC(CH2)O*", "values": "as above"}, {"step": "Rh(acac)* → Rh(CH3C(O)CHC(CH2)O)* + H*", "values": "as above"}, {"step": "Rh(CH3C(O)CHC(CH2)O)* → Rh* + CH3C(O)CHC(CH2)O*", "values": "as above"}, {"step": "CH3C(O)CHC(CH2)O* → CH2C(O)CHC(CH2)O* + H*", "times": "3", "values": "as above"}, {"step": "CH2C(O)CHC(CH2)O* → CH2C(O)CHC(CH)O* + H*", "times": "3", "values": "as above"}, {"step": "CH2C(O)CHC(CH)O* → CH2C(O)CHCO* + CH*", "times": "3", "values": "as above"}, {"step": "CH2C(O)CHCO* → CH2C(CH)O* + CO*", "times": "3", "values": "as above"}, {"step": "CH2C(CH)O* → CH2C(C)O* + H*", "times": "3", "values": "as above"}, {"step": "CH2C(C)O* → CH2CO* + C*", "times": "3", "values": "as above"}, {"step": "CH2CO* → CHCO* + H*", "times": "3", "values": "as above"}, {"step": "CHCO* → CO* + CH*", "times": "3", "values": "as above"}, {"step": "CO* → CO(g)", "times": "6", "rev-vdW-DF2": [2.1, 2.1, -5.7, -1.9, 0.7], "r²SCAN+rVV10": [2.3, 2.3, -7.8, -3.7, -0.8], "optB88-vdW": [2.0, 2.0, -4.6, -1.0, 1.5], "RPBE": [1.58, 1.58, -0.2, 2.7, 4.6], "log10_prefactor": 16.6}, {"step": "CH* → C* + H*", "times": "6", "values": "as above"}, {"step": "2 H* → H2*, with no saddle by assumption", "times": "21/2", "values": "as above"}, {"step": "H2* → H2(g)", "times": "21/2", "values": "as above"}, {"step": "Rh* → Rh(s)", "values": "as above"}]}, "by_thermodynamics": {"about": "Each reactant's most favourable overall reaction by itself or with the film, whatever its rate, among the calculated solids and this network's gases, by rev-vdW-DF2's free energy at 300 °C.", "Rh(acac)3": {"reaction": "Rh(acac)3(g) → Rh(s) + 27/4 C(s) + 3 CO2(g) + 21/4 CH4(g)", "electronic energy, and free energy at 200, 300 and 400 °C with each gas at 1 bar, in eV": {"rev-vdW-DF2": [-4.12, -9.22, -10.18, -11.11], "r²SCAN+rVV10": [-3.84, -8.94, -9.89, -10.83], "optB88-vdW": [-4.01, -9.11, -10.07, -11.0], "RPBE": [-4.95, -10.05, -11.01, -11.94]}, "agreement": "The functionals agree on the sign at 300 °C, where they differ by up to 1.12 eV, or 11% of its mean size."}, "O2": {"reaction": "Rh(s) + O2(g) → RhO2(s)", "electronic energy, and free energy at 200, 300 and 400 °C with each gas at 1 bar, in eV": {"rev-vdW-DF2": [-2.83, -1.84, -1.65, -1.45], "r²SCAN+rVV10": [-3.03, -2.04, -1.85, -1.66], "optB88-vdW": [-3.05, -2.07, -1.87, -1.68], "RPBE": [-1.83, -0.85, -0.65, -0.46]}, "agreement": "The functionals agree on the sign at 300 °C, where they differ by up to 1.22 eV, or 81% of its mean size."}}, "decomposition_in_the_gas": {"method": "Single points in Gaussian bases in our DFT code, on PBE0-D3(BJ) structures, for the single steps that a search with the learned potential OrbMol-v2 found likeliest. Saddles have transition-state theory's rates, and bonds that break without one a ceiling, from rejoining at every collision. The rates are for 10 Pa of the vapour in 100 Pa of N2, and are forward ones alone, so less is lost where the products rejoin. Surfaces, chains and routes of several steps aren't counted, and can be far faster. Against 5 measured rates of silanes' and aluminium alkyls' eliminations at high pressure, the rates were off by a mean factor of 18.1 in ωB97M-V, 19.8 in PBE0-D3(BJ) and 86.0 in r²SCAN-D4. As free-energy barriers, in ωB97M-V, 8 differences between them of over 0.2 eV (0.68 on average) were 29% off, and 100% had the right sign. So ωB97M-V missed our pass mark (tenfold, with differences under 50% off and 85% right in sign). No transition metal's rate was checked, nor the slowing at low pressure. These rates aren't in the simulation.", "Rh(acac)3": {"fastest_at_400_°C": "Rh(acac)3 → Rh(acac)2 + acac", "log10 of a ceiling on the calculated channels' forward rate per second at 200, 300 and 400 °C": {"ωB97M-V": [-8.3, -3.0, 0.8], "PBE0-D3(BJ)": [-8.3, -2.9, 0.8], "r²SCAN-D4": [-11.1, -5.8, -1.7], "ωB97M(2)": [-11.8, -5.9, -1.7]}}, "O2": {"fastest_at_400_°C": "O2 → 2 O", "log10 of a ceiling on the calculated channels' forward rate per second at 200, 300 and 400 °C": {"ωB97M-V": [-48.3, -38.7, -32.0], "PBE0-D3(BJ)": [-49.1, -39.4, -32.5], "r²SCAN-D4": [-51.4, -41.2, -34.1], "ωB97M(2)": [-47.9, -38.4, -31.7], "CCSD(T)": [-45.8, -36.6, -30.2]}}}}, "simulated_growth": {"about": "Simulated every 25 °C. Growth is the metal's atoms a nm² in the last cycle, and counts from 0.15. It's unlimited, as in chemical vapour deposition, if it's over 30 or if a dose of the precursor by itself still deposits over a quarter as much after 200 to 1,900 s of it, on the shared steps, which lack any traps or routes that this cycle's add. That deposit may then still be changing, by tenfold or more. What one reactant deposits otherwise is named at about that share, and etching is a net loss of the metal. Such rates assume an endless supply of gas. Self-limited growth needn't be saturated, since the cycle may clear the residues that stop a reactant by itself. A window is where growth is self-limited, the metal's share of the deposit is within 9 at.% of the film's, the precursor doesn't go on depositing with its residues, and no foreign solid is named. One is named only if it's favoured at the end of every dose (in unlimited growth, of the precursor's), among the elements and the incomplete set of compounds, nearly all binary, that were calculated. The face also has to hold over one atom a nm² of each of its foreign elements, even if only in whole ligands, so a solid may be favoured within a window too. Of several, the one that gains most for each of its atoms is named, though another may be more stable. All four functionals put every checked deposition from a halide, a carbonyl or RuO4 too far uphill, by about half of its enthalpy's mean size, so a lack of growth, or etching, may be false even where they agree.", "doubt": "The precursor's carbon has no sink in the model's main runs, so any that stays shuts the face, and limits the growth by assumption. A lack of deposition by the precursor alone, or a window's upper end, is therefore no sign that it's stable. In the other limit, if its carbon can also become graphite with no barrier, which may be too easy, the precursor alone first goes on depositing at 225 °C in rev-vdW-DF2. Only bare C atoms and chains become graphite, so any other fragments can jam the face, and delay that by over 100 K. RhO2 leaves as fast as its vapour pressure in the model allows at 350 to 400 °C in RPBE. That rate is an upper bound, and the pressure can be several powers of ten off, so any etching, onset or end of growth there is unsure. Up to 400 °C the film is etched as RhO2 in only some functionals (375 to 400 °C in RPBE), so that may be their error. At 375 °C that gas's vapour pressure is about 1e-17 Pa in rev-vdW-DF2, 1e-23 Pa in r²SCAN+rVV10, 1e-18 Pa in optB88-vdW and 1e-5 Pa in RPBE. Whether rev-vdW-DF2 has a window rests on which adsorbates are assumed to crowd each other.", "rev-vdW-DF2": {"outcomes": {"50 to 125 °C": "no growth of Rh, with solid C favoured", "150 °C": "self-limited growth, with solid C favoured", "175 to 650 °C": "self-limited growth"}, "°C": [100, 150, 200, 250, 300, 350, 400], "Rh in a cycle": [0, 0.5, 0.9, 0.91, 0.9, 0.84, 0.85], "Rh from the precursor alone, with no sink for its carbon": [0, 0, 0, 0, 0, 0, 0], "Rh from the precursor alone, if its residues can form solids, and its carbon graphite, with no barrier": [0, 0, 0.063, 1.3, 15, 120, 770], "C left in broken ligands by its first dose": [8.2, 8.8, 8.0, 7.2, 6.6, 5.9, 5.2], "at_125_°C_where_the_cycles_give_no_growth": {"left_on_each_nm2": {"O*": 14, "RhO(acac)*": 2.0}, "most_limiting_step": "The face is still slowly filling with O, of which the doses remove less than they bring."}}, "r²SCAN+rVV10": {"outcomes": {"50 to 150 °C": "no growth of Rh, with solid C favoured", "175 °C": "no growth of Rh, with solid RhO2 favoured", "200 °C": "self-limited growth, with solid C favoured", "225 to 650 °C": "self-limited growth"}, "°C": [100, 150, 200, 250, 300, 350, 400], "Rh in a cycle": [0, 0, 0.78, 0.94, 0.95, 0.97, 1.1], "Rh from the precursor alone, with no sink for its carbon": [0, 0.0091, 0, 0, 0, 0, 0], "Rh from the precursor alone, if its residues can form solids, and its carbon graphite, with no barrier": [0, 0.02, 0.038, 0.66, 7.9, 73, 460], "C left in broken ligands by its first dose": [8.3, 8.5, 11, 7.8, 7.9, 7.7, 7.3], "at_175_°C_where_the_cycles_give_no_growth": {"left_on_each_nm2": {"O*": 14, "RhO(acac)*": 2.0}, "most_limiting_step": "The face is still slowly filling with C and O, of which the doses remove less than they bring."}}, "optB88-vdW": {"outcomes": {"50 to 75 °C": "no growth of Rh, with solid C favoured", "100 to 125 °C": "no growth of Rh, with solid RhO2 favoured", "150 °C": "self-limited growth, with solid C favoured", "175 to 650 °C": "self-limited growth"}, "°C": [100, 150, 200, 250, 300, 350, 400], "Rh in a cycle": [0, 0.7, 0.97, 0.95, 0.94, 0.89, 0.93], "Rh from the precursor alone, with no sink for its carbon": [0.005, 0, 0, 0, 0, 0, 0], "Rh from the precursor alone, if its residues can form solids, and its carbon graphite, with no barrier": [0.0052, 0.014, 0.28, 5.0, 55, 430, 2500], "C left in broken ligands by its first dose": [8.8, 9.8, 8.0, 7.5, 7.0, 6.2, 5.3], "at_125_°C_where_the_cycles_give_no_growth": {"left_on_each_nm2": {"O*": 14, "RhO(acac)*": 2.0}}}, "RPBE": {"outcomes": {"50 to 325 °C": "no growth of Rh, with solid RhO2 favoured", "350 °C": "no growth of Rh", "375 to 650 °C": "etching"}, "°C": [100, 150, 200, 250, 300, 350, 400], "Rh in a cycle": [0, 0, 0, 0, 0, -0.074, -1.5], "Rh from the precursor alone, with no sink for its carbon": [0, 0, 0, 0, 0, 0, 0], "Rh from the precursor alone, if its residues can form solids, and its carbon graphite, with no barrier": [0, 0, 0, 0, 0, 0, 0], "C left in broken ligands by its first dose": [0, 0, 0, 0, 0, 0, 0], "at_350_°C_where_the_cycles_give_no_growth": {"left_on_each_nm2": {"O*": 8.0}}}, "rev-vdW-DF2, if every adsorbate crowds every other": {"50 to 125 °C": "no growth of Rh, with solid C favoured", "150 °C": "no growth of Rh, with solid RhO2 favoured", "175 to 200 °C": "no growth of Rh, with solid C favoured", "225 to 425 °C": "no growth of Rh, with solid RhO2 favoured", "450 to 650 °C": "no growth of Rh"}}, "one_simulated_cycle": {"about": "Cycle 3 of rev-vdW-DF2's simulation at 300 °C, on each nm². Only the largest amounts are given.", "doses": [{"dose": "Rh(acac)3", "gases_given_off_less_taken_up": {"CO2(g)": 6.7, "H2(g)": 5.8, "H2O(g)": 3.0, "CO(g)": 1.1, "Rh(acac)3(g)": -0.9}, "left_after_its_purge": {"C*": 3.4, "O*": 1.5, "CH*": 1.0, "C2*": 0.35, "CHC*": 0.24}}, {"dose": "O2", "gases_given_off_less_taken_up": {"O2(g)": -12, "CO2(g)": 5.7, "H2O(g)": 0.58, "H2(g)": 0.054}, "left_after_its_purge": {"O*": 14}}]}, "simulated_window_up_to_400_°C": {"rev-vdW-DF2": "175 to 400 °C", "r²SCAN+rVV10": "225 to 400 °C", "optB88-vdW": "175 to 400 °C", "RPBE": "none", "agreement": "The functionals disagree on whether there is one.", "rev-vdW-DF2, if every adsorbate crowds every other": "none", "rev-vdW-DF2, if the steps whose tops weren't found have no barrier": "175 to 400 °C", "what the precursor's own deposition leaves of each window if its carbon can also become graphite with no barrier": {"rev-vdW-DF2": "175 to 200 °C", "r²SCAN+rVV10": "225 °C", "optB88-vdW": "175 °C"}, "caveat": "Within rev-vdW-DF2's window, a long dose of the precursor by itself favours solid C. It might go on decomposing on that solid, which the model can't show, so a real window may end far lower.", "solids_within_a_cycle": "At 300 °C rev-vdW-DF2 favours solid C after Rh(acac)3, by 0.93 eV an atom; and RhO2 after O2, by 0.40 eV an atom. The model keeps such atoms on top, for another dose to remove, so a real film may be less pure, or that solid.", "self-limited growth, without the window's other conditions": {"rev-vdW-DF2": "150 to 400 °C", "r²SCAN+rVV10": "200 to 400 °C", "optB88-vdW": "150 to 400 °C", "RPBE": "none"}}}